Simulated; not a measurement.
{"formula": "Na3CdSbSe4", "space_group": "P2_1/c", "property": "electric field gradients and quadrupole couplings", "method": {"name": "r²SCAN+rVV10", "program": "dft", "known_error": "In our tests on 74 crystals, 83 quadrupole couplings of various elements lay typically 10% from the measured ones, and within 25% four times in five, though small ones can be far off."}, "notes": ["The gradients are for atoms at rest. Vzz is the tensor's principal value of largest size. A coupling is the size of eQVzz/h, for the isotope's tabulated quadrupole moment Q (Stone, IAEA, INDC(NDS)-0833, 2021). A site's number counts its element's sites in the structure's order.", "Spin–orbit coupling is left out, which can move the gradients at and beside Sb. In our tests it moved some heavy elements' by next to nothing, and Bi's in Bi₂Se₃ by over half.", "The remaining notes are on the crystal's structure and ground state.", "The gap in r²SCAN+rVV10 is typically 20 to 30% too narrow, by our tests."], "caution": "Some of these results are doubtful; see the notes after them.", "structure": {"cell": {"a": 7.293, "b": 15.947, "c": 8.28, "beta": 106.6}, "sites": [["Na", "4e", 0.1334, 0.155, 0.2788], ["Na", "4e", 0.2561, 0.564, 0.0638], ["Na", "4e", 0.2703, 0.5635, 0.5702], ["Cd", "4e", 0.3547, 0.7459, 0.8421], ["Sb", "4e", 0.2154, 0.148, 0.8024], ["Se", "4e", 0.0162, 0.0161, 0.757], ["Se", "4e", 0.1198, 0.7473, 0.0332], ["Se", "4e", 0.4277, 0.1087, 0.6055], ["Se", "4e", 0.4338, 0.1138, 0.1061]], "relaxed_in": "r²SCAN+rVV10", "starting_structure": "a measured one from the Crystallography Open Database"}, "values": {"sites": {"Na1": {"Vzz_1e21_V_per_m2": 0.52, "asymmetry": 0.15, "isotope": "23Na", "quadrupole_coupling_size_MHz": 1.3, "highest_NQR_line_MHz": 0.653}, "Na2": {"Vzz_1e21_V_per_m2": 0.23, "asymmetry": 0.59, "isotope": "23Na", "quadrupole_coupling_size_MHz": 0.574, "highest_NQR_line_MHz": 0.303}, "Na3": {"Vzz_1e21_V_per_m2": 0.46, "asymmetry": 0.48, "isotope": "23Na", "quadrupole_coupling_size_MHz": 1.15, "highest_NQR_line_MHz": 0.599}, "Cd": {"Vzz_1e21_V_per_m2": 1.34, "asymmetry": 0.14}, "Sb": {"Vzz_1e21_V_per_m2": -24.0, "asymmetry": 0.09, "Vzz_axis": "at 43° to its shortest bond (to Se)", "isotope": "121Sb", "quadrupole_coupling_size_MHz": 315, "highest_NQR_line_MHz": 94.4}, "Se1": {"Vzz_1e21_V_per_m2": 36.7, "asymmetry": 0.11}, "Se2": {"Vzz_1e21_V_per_m2": -12.0, "asymmetry": 0.28}, "Se3": {"Vzz_1e21_V_per_m2": 23.3, "asymmetry": 0.8}, "Se4": {"Vzz_1e21_V_per_m2": 23.5, "asymmetry": 0.72}}}, "ground_state": {"method": "r²SCAN+rVV10", "program": "dft", "energy_above_hull_meV_per_atom": 0, "magnetic_order": "none"}, "notes_on_the_results": {"notes": ["Among the atoms of Sb, Vzz lies along 2 different directions.", "By Löwdin's projections, Sb's p orbital along the axis of Vzz holds 1.05 electrons, and the two across it 0.79 each on average. These counts move charge from anions to cations, so they compare only between sites with like neighbours, and to about 0.03 electron. In our tests such counts followed large changes of a gradient, but not always those of about 10%.", "Where the asymmetry is near 1, Vzz's sign and axis say little."]}, "run_times": {"this_property": ["r²SCAN+rVV10 single point with electric field gradients (36 atoms, 48 k-points): 29 s on 16 vCPUs (AMD EPYC).", "r²SCAN+rVV10 single point (36 atoms, 48 k-points): 38 s on 16 vCPUs (AMD EPYC).", "Together these used 18 vCPU-minutes."]}}